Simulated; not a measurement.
{"material": "TiAl₂ on 6H-SiC(0001)", "family": "contacts to silicon carbide", "design": {"semiconductor": "6H-SiC", "face": "(0001)", "contact": "TiAl2"}, "name": "TiAl₂ on 6H-SiC(0001)", "semiconductor": "6H-SiC", "semiconductor_face": "(0001)", "contact": "TiAl2", "contact_structure": "relaxed from COD 1528043", "contact_space_group": "Cmmm", "spin": "none, so any magnetic order is left out", "terminating_element": null, "segregated_element": null, "method": "Periodic cells of alternating semiconductor and contact, each with two interfaces and its own orientation of the contact, which takes the strain. The learned potential PET-MAD chose each cell's endings and arrangement. Our DFT code then relaxed all but the semiconductor's middle in r²SCAN (PAW, 480 eV). A barrier joins r²SCAN's Fermi level to the bulk's HSE06 band edges through the electrostatic potential in that middle, with spin–orbit coupling in the valence edge. It is the named face's, and the interface energy is the mean of that face's and the opposite one's. The interface energy is against the bulk semiconductor and the strained contact, whose strain energy is the learned potential's, at the chemical potentials given, which are in the middle of any range that is left free, and against the pure element for any added atoms. That with no reservoir has each cell at the potentials that favour it least, of those that the two crystals allow. A relaxation has settled once its forces are under 0.12 eV/Å and the next step promises under 0.03 eV, or once they are under 0.35 eV/Å and two steps have gained under 0.03 eV.", "check_against_measurements": {"summary": "This method failed its comparison with measurements on such contacts. Against 8 published barriers of cleanly laid or reacted contacts on bare 6H-SiC, it was 0.39 eV off (root mean square), and 0.18 eV too high on average. Seven more, on oxygen-covered 3C-SiC, were 0.71 eV too low. Over all 15, the difference between two contacts was 0.51 eV off, which is worse than the 0.41 eV of predicting none, and had the right sign in only 12 of 23 pairs that differ by 0.2 eV or more. Most compounds, and interface energies, are unchecked. The calculated gaps are 0.11 to 0.14 eV under the measured ones in Hara's thesis (Kyoto University). So these values are this method's, and aren't known to be a real contact's.", "properties": {}}, "notes": ["on this polar face the barrier is rough, as the potential's slope in the semiconductor's middle is followed in a straight line to the face", "every interface is clean and at 0 K; the search lets the outer 3 to 4 Å of each crystal mix, which for a reactive metal can take up most or all of the contact, as that may be only 11 Å thick", "the search is short and can miss the lowest arrangement, and the barriers have no image lowering or band bending", "the k-mesh is shifted to leave out the zone's centre, so states at a band's very edge aren't sampled; a negative barrier means that the Fermi level lies in the band, and its size is rough", "VASP supplied the band edges' small steps from the k-mesh to the true extrema, and the spin–orbit shift", "the search could add or remove outer atoms, so the element that meets the contact needn't be the one that usually ends this face"], "electron_barrier_eV": 0.55, "hole_barrier_eV": 2.36, "hse06_band_gap_eV": 2.91, "interface_energy_J_per_m2": 1.65, "interface_energy_with_no_reservoir_J_per_m2": 1.94, "values_are": "means over the cells", "cells_without_a_result": 0, "barrier_standard_error_eV": 0.19, "barrier_standard_error_is": "from the 0.27 eV by which such a contact's cells usually scatter", "chemical_potentials_against_the_elements_eV": {"Si": -0.36, "C": -0.36, "Ti": -0.71, "Al": -0.36}, "cells": [{"contact_face": "(010)", "contact_strains_percent": [-0.7, -4.9], "area_angstrom2": 73.8, "formula": "C76Al50Si72Ti30", "electron_barrier_eV": 0.55, "hole_barrier_eV": 2.36, "interface_energy_J_per_m2": 1.65, "rough_electron_barrier_at_the_opposite_face_eV": 0.92, "k_mesh": [6, 2, 1], "largest_force_eV_per_angstrom": 0.054, "relaxation_settled": true, "thickest_mixed_layer_angstrom": 0.1, "contact_atoms": 80, "contact_atoms_over_3.6_angstrom_from_the_semiconductors": 55, "structure_from_the_learned_potential": {"lattice_angstrom": [[0.0, 5.329, 0.0], [-13.845, -2.664, 0.0], [6.682, 2.675, 36.745]], "species": ["Ti", "Ti", "Ti", "Ti", "Ti", "Al", "Al", "Al", "Al", "Al", "Al", "Al", "Al", "Al", "Al", "Ti", "Ti", "Ti", "Ti", "Ti", "C", "C", "C", "C", "C", "C", "C", "C", "C", "Si", "Si", "Si", "Si", "Si", "Si", "Si", "Si", "Si", "C", "C", "C", "C", "C", "C", "C", "C", "C", "Si", "Si", "Si", "Si", "Si", "Si", "Si", "Si", "Si", "C", "C", "C", "C", "C", "C", "C", "C", "C", "Si", "Si", "Si", "Si", "Si", "Si", "Si", "Si", "Si", "C", "C", "C", "C", "C", "C", "C", "C", "C", "Si", "Si", "Si", "Si", "Si", "Si", "Si", "Si", "Si", "C", "C", "C", "C", "C", "C", "C", "C", "C", "Si", "Si", "Si", "Si", "Si", "Si", "Si", "Si", "Si", "C", "C", "C", "C", "C", "C", "C", "C", "C", "Si", "Si", "Si", "Si", "Si", "Si", "Si", "Si", "Si", "C", "C", "C", "C", "C", "C", "C", "C", "C", "Si", "Si", "Si", "Si", "Si", "Si", "Si", "Si", "Si", "C", "C", "C", "C", "C", "C", "C", "C", "C", "Si", "Si", "Si", "Si", "Si", "Si", "Si", "Si", "Si", "C", "C", "C", "Ti", "Ti", "Ti", "C", "Ti", "Al", "Al", "Ti", "Al", "Al", "Al", "Al", "Ti", "Ti", "Al", "Ti", "Ti", "Al", "Al", "Al", "Ti", "Al", "Al", "Al", "Al", "Al", "Al", "Al", "Al", "Al", "Al", "Ti", "Ti", "Ti", "Ti", "Ti", "Al", "Al", "Al", "Al", "Al", "Al", "Al", "Al", "Al", "Al", "Ti", "Ti", "Ti", "Ti", "Ti", "Al", "Al", "Al", "Al", "Al", "Al", "Al", "Al", "Al", "Al"], "cartesian_positions_angstrom": [[-7.185, 1.626, -14.381], [-10.016, -1.076, -14.367], [-12.742, 1.598, -14.356], [-4.471, 4.297, -14.309], [-1.694, 1.625, -14.302], [-9.968, 1.584, -14.213], [-12.77, -1.159, -14.16], [-7.272, -0.953, -14.141], [-4.468, 1.55, -14.096], [-1.66, 4.376, -14.079], [-11.517, 0.298, -12.408], [-8.454, 2.855, -12.402], [-3.077, 2.979, -12.36], [-5.796, 3.048, -12.358], [-0.33, 2.915, -12.354], [-8.99, 0.133, -12.025], [-10.983, 2.871, -12.017], [-6.12, 0.314, -11.991], [-0.077, 0.168, -11.975], [-3.052, 0.238, -11.963], [-10.755, 0.931, -10.465], [-9.241, -1.738, -10.468], [-4.603, 0.87, -10.398], [-12.338, -1.792, -10.396], [-7.66, 0.879, -10.397], [-6.131, 3.608, -10.387], [-1.55, 0.847, -10.39], [-3.076, 3.598, -10.384], [-0.03, 3.587, -10.393], [-10.805, -0.853, -9.786], [-9.195, 1.807, -9.785], [-3.076, 1.811, -9.763], [-0.024, 1.798, -9.767], [-6.128, 1.82, -9.763], [-12.317, 1.761, -9.751], [-7.681, -0.894, -9.744], [-4.606, -0.887, -9.713], [-1.551, 4.425, -9.696], [-10.771, -0.885, -7.898], [-9.229, 1.78, -7.897], [-0.006, 1.773, -7.877], [-6.15, 1.778, -7.876], [-3.076, 1.776, -7.872], [-12.304, 1.767, -7.872], [-7.698, -0.894, -7.868], [-4.613, 4.44, -7.841], [-1.541, 4.435, -7.83], [-10.768, 2.665, -7.249], [-9.234, 0.002, -7.247], [-12.312, -0.006, -7.237], [-6.155, 0.001, -7.232], [-7.69, 2.661, -7.235], [-13.845, -2.667, -7.23], [-4.613, 2.662, -7.224], [-1.54, 2.657, -7.221], [-3.078, 0.003, -7.217], [-12.307, -0.002, -5.35], [-9.235, 0.002, -5.357], [-10.767, 2.666, -5.358], [-6.158, 0.001, -5.345], [-7.694, 2.663, -5.349], [-3.078, 0.002, -5.335], [-4.616, 2.662, -5.34], [0.002, 0.0, -5.344], [-1.539, 2.66, -5.338], [0.001, 1.775, -4.714], [-10.769, -0.888, -4.72], [-12.305, 1.776, -4.719], [-7.695, -0.887, -4.719], [-9.232, 1.777, -4.719], [-4.617, 4.441, -4.715], [-6.155, 1.776, -4.714], [-1.538, 4.44, -4.715], [-3.078, 1.776, -4.71], [0.0, 1.776, -2.831], [-10.768, -0.888, -2.831], [-12.307, 1.776, -2.831], [-7.692, -0.888, -2.831], [-9.23, 1.776, -2.831], [-4.615, 4.441, -2.831], [-6.153, 1.776, -2.831], [-1.538, 4.441, -2.831], [-3.077, 1.776, -2.831], [-1.538, 0.888, -2.204], [-12.307, -1.776, -2.204], [0.0, 3.553, -2.204], [-9.23, -1.776, -2.204], [-10.768, 0.888, -2.204], [-6.153, 3.553, -2.204], [-7.692, 0.888, -2.204], [-3.077, 3.553, -2.204], [-4.615, 0.888, -2.204], [-1.538, 0.888, -0.317], [-12.307, -1.776, -0.317], [0.0, 3.553, -0.317], [-9.23, -1.776, -0.317], [-10.768, 0.888, -0.317], [-6.153, 3.553, -0.317], [-7.692, 0.888, -0.317], [-3.077, 3.553, -0.317], [-4.615, 0.888, -0.317], [-12.307, 0.0, 0.314], [-9.23, 0.0, 0.314], [-10.768, 2.664, 0.314], [-6.153, 0.0, 0.314], [-7.692, 2.664, 0.314], [-3.077, 0.0, 0.314], [-4.615, 2.664, 0.314], [0.0, 0.0, 0.314], [-1.538, 2.664, 0.314], [-12.307, 0.0, 2.206], [-9.23, 0.0, 2.206], [-10.768, 2.664, 2.206], [-6.153, 0.0, 2.206], [-7.692, 2.664, 2.206], [-3.077, 0.0, 2.206], [-4.615, 2.664, 2.206], [0.0, 0.0, 2.206], [-1.538, 2.664, 2.206], [-1.538, 0.888, 2.831], [-12.307, -1.776, 2.831], [0.0, 3.553, 2.831], [-9.23, -1.776, 2.831], [-10.768, 0.888, 2.831], [-6.153, 3.553, 2.831], [-7.692, 0.888, 2.831], [-3.077, 3.553, 2.831], [-4.615, 0.888, 2.831], [-1.548, 0.887, 4.744], [-12.316, -1.78, 4.707], [-0.006, 3.559, 4.718], [-9.25, -1.804, 4.727], [-10.751, 0.868, 4.737], [-6.147, 3.566, 4.704], [-7.687, 0.885, 4.722], [-3.067, 3.566, 4.774], [-4.606, 0.91, 4.728], [-0.006, 1.783, 5.318], [-10.791, -0.914, 5.351], [-12.298, 1.767, 5.3], [-7.709, -0.909, 5.296], [-9.213, 1.754, 5.378], [-4.622, 4.472, 5.355], [-6.151, 1.797, 5.323], [-1.517, 4.453, 5.4], [-3.071, 1.784, 5.388], [-7.746, -0.934, 7.14], [-12.275, 1.763, 7.152], [-13.846, -0.863, 7.183], [-6.145, 1.822, 7.196], [-4.658, -0.82, 7.255], [-10.824, -0.938, 7.269], [-3.074, 1.808, 7.336], [-9.178, 1.732, 7.334], [-1.466, 4.481, 7.371], [-6.306, 0.065, 7.798], [-12.351, 0.042, 7.828], [-4.65, 2.735, 7.839], [-9.26, -0.109, 7.846], [-10.761, 2.582, 7.842], [-13.675, -2.576, 7.856], [-7.621, 2.704, 7.91], [-1.486, 2.66, 7.91], [-3.08, -0.006, 7.938], [-7.137, 0.296, 9.479], [-4.644, 2.874, 9.658], [-13.156, -2.393, 9.736], [-9.118, 1.599, 9.804], [-11.322, -1.16, 9.826], [-1.04, 4.47, 9.908], [-7.554, 2.848, 9.872], [-3.053, 1.706, 9.988], [-11.863, 1.454, 10.179], [-0.387, 1.865, 10.283], [-6.111, -1.104, 10.35], [-8.719, -0.927, 10.33], [-5.978, 1.585, 10.467], [-3.52, 4.356, 10.496], [-10.28, 2.938, 12.11], [-13.034, -2.376, 12.288], [-10.235, 0.286, 12.305], [-1.939, 0.37, 12.228], [-1.909, 3.02, 12.397], [-7.476, 2.928, 12.428], [-12.992, 0.291, 12.28], [-4.678, 2.943, 12.403], [-7.47, 0.265, 12.381], [-4.712, 0.288, 12.586], [-8.874, -1.055, 14.338], [-6.101, 1.627, 14.432], [-0.534, 1.637, 14.324], [-11.615, 1.64, 14.291], [-3.294, 4.309, 14.399], [-11.613, -1.037, 14.279], [-8.877, 1.616, 14.326], [-3.289, 1.645, 14.393], [-0.534, 4.309, 14.316], [-6.104, -1.051, 14.425], [-10.248, 0.294, 16.248], [-7.498, 2.948, 16.299], [-1.903, 2.969, 16.27], [-12.991, -2.364, 16.239], [-4.691, 0.295, 16.31], [-10.248, 2.96, 16.449], [-7.487, 0.288, 16.477], [-1.91, 0.302, 16.468], [-12.991, 0.301, 16.432], [-4.697, 2.959, 16.491], [-8.866, -1.031, 18.384], [-6.094, 1.62, 18.385], [-0.525, 1.637, 18.358], [-11.617, 1.631, 18.368], [-3.304, 4.288, 18.373], [-11.611, -1.036, 18.559], [-8.863, 1.64, 18.573], [-3.307, 1.621, 18.564], [-0.529, 4.303, 18.551], [-6.097, -1.047, 18.576], [-10.234, 2.972, 20.515], [-7.478, 0.29, 20.478], [-1.913, 0.29, 20.465], [-12.992, 0.309, 20.462], [-4.699, 2.952, 20.462], [-12.992, -2.352, 20.493], [-10.235, 0.304, 20.504], [-4.697, 0.286, 20.463], [-1.922, 2.95, 20.459], [-7.479, 2.954, 20.518]]}, "structure_relaxed_in_r2scan": {"lattice_angstrom": [[0.0, 5.329, 0.0], [-13.845, -2.664, 0.0], [6.669, 2.676, 36.795]], "species": ["Ti", "Ti", "Ti", "Ti", "Ti", "Al", "Al", "Al", "Al", "Al", "Al", "Al", "Al", "Al", "Al", "Ti", "Ti", "Ti", "Ti", "Ti", "C", "C", "C", "C", "C", "C", "C", "C", "C", "Si", "Si", "Si", "Si", "Si", "Si", "Si", "Si", "Si", "C", "C", "C", "C", "C", "C", "C", "C", "C", "Si", "Si", "Si", "Si", "Si", "Si", "Si", "Si", "Si", "C", "C", "C", "C", "C", "C", "C", "C", "C", "Si", "Si", "Si", "Si", "Si", "Si", "Si", "Si", "Si", "C", "C", "C", "C", "C", "C", "C", "C", "C", "Si", "Si", "Si", "Si", "Si", "Si", "Si", "Si", "Si", "C", "C", "C", "C", "C", "C", "C", "C", "C", "Si", "Si", "Si", "Si", "Si", "Si", "Si", "Si", "Si", "C", "C", "C", "C", "C", "C", "C", "C", "C", "Si", "Si", "Si", "Si", "Si", "Si", "Si", "Si", "Si", "C", "C", "C", "C", "C", "C", "C", "C", "C", "Si", "Si", "Si", "Si", "Si", "Si", "Si", "Si", "Si", "C", "C", "C", "C", "C", "C", "C", "C", "C", "Si", "Si", "Si", "Si", "Si", "Si", "Si", "Si", "Si", "C", "C", "C", "Ti", "Ti", "Ti", "C", "Ti", "Al", "Al", "Ti", "Al", "Al", "Al", "Al", "Ti", "Ti", "Al", "Ti", "Ti", "Al", "Al", "Al", "Ti", "Al", "Al", "Al", "Al", "Al", "Al", "Al", "Al", "Al", "Al", "Ti", "Ti", "Ti", "Ti", "Ti", "Al", "Al", "Al", "Al", "Al", "Al", "Al", "Al", "Al", "Al", "Ti", "Ti", "Ti", "Ti", "Ti", "Al", "Al", "Al", "Al", "Al", "Al", "Al", "Al", "Al", "Al"], "cartesian_positions_angstrom": [[-7.17, 1.618, -14.393], [-10.029, -1.062, -14.366], [-12.756, 1.607, -14.37], [-4.47, 4.307, -14.335], [-1.706, 1.613, -14.332], [-9.966, 1.599, -14.195], [-12.779, -1.144, -14.148], [-7.272, -0.958, -14.137], [-4.457, 1.557, -14.096], [-1.665, 4.375, -14.074], [-11.533, 0.315, -12.382], [-8.435, 2.851, -12.377], [-3.073, 3.0, -12.346], [-5.806, 3.05, -12.361], [-0.352, 2.902, -12.346], [-8.977, 0.135, -12.025], [-10.976, 2.889, -12.006], [-6.146, 0.306, -11.984], [-0.07, 0.15, -11.973], [-3.014, 0.258, -11.946], [-10.772, 0.923, -10.448], [-9.23, -1.738, -10.454], [-4.603, 0.876, -10.376], [-12.328, -1.788, -10.368], [-7.666, 0.893, -10.381], [-6.12, 3.599, -10.382], [-1.544, 0.864, -10.362], [-3.079, 3.595, -10.373], [-0.027, 3.577, -10.393], [-10.801, -0.856, -9.787], [-9.2, 1.806, -9.798], [-3.077, 1.809, -9.765], [-0.019, 1.793, -9.768], [-6.121, 1.816, -9.766], [-12.318, 1.769, -9.751], [-7.674, -0.889, -9.762], [-4.603, -0.878, -9.717], [-1.55, 4.432, -9.714], [-10.768, -0.884, -7.892], [-9.233, 1.782, -7.899], [-0.003, 1.775, -7.87], [-6.15, 1.78, -7.872], [-3.076, 1.777, -7.866], [-12.308, 1.765, -7.866], [-7.694, -0.893, -7.874], [-4.611, 4.44, -7.837], [-1.54, 4.435, -7.836], [-10.769, 2.665, -7.255], [-9.231, 0.003, -7.256], [-12.31, -0.007, -7.24], [-6.154, 0.002, -7.239], [-7.692, 2.662, -7.246], [-13.846, -2.665, -7.235], [-4.612, 2.662, -7.228], [-1.539, 2.658, -7.226], [-3.076, 0.004, -7.224], [-12.306, -0.003, -5.346], [-9.232, 0.003, -5.357], [-10.767, 2.666, -5.356], [-6.157, 0.001, -5.344], [-7.693, 2.663, -5.35], [-3.076, 0.001, -5.334], [-4.615, 2.662, -5.337], [0.003, -0.0, -5.342], [-1.538, 2.661, -5.336], [0.001, 1.775, -4.717], [-10.768, -0.888, -4.723], [-12.305, 1.776, -4.722], [-7.694, -0.888, -4.723], [-9.231, 1.777, -4.724], [-4.617, 4.441, -4.718], [-6.155, 1.776, -4.719], [-1.537, 4.44, -4.717], [-3.077, 1.775, -4.713], [0.0, 1.776, -2.831], [-10.768, -0.888, -2.831], [-12.307, 1.776, -2.831], [-7.692, -0.888, -2.831], [-9.23, 1.776, -2.831], [-4.615, 4.441, -2.831], [-6.153, 1.776, -2.831], [-1.538, 4.441, -2.831], [-3.077, 1.776, -2.831], [-1.538, 0.888, -2.204], [-12.307, -1.776, -2.204], [0.0, 3.553, -2.204], [-9.23, -1.776, -2.204], [-10.768, 0.888, -2.204], [-6.153, 3.553, -2.204], [-7.692, 0.888, -2.204], [-3.077, 3.553, -2.204], [-4.615, 0.888, -2.204], [-1.538, 0.888, -0.317], [-12.307, -1.776, -0.317], [0.0, 3.553, -0.317], [-9.23, -1.776, -0.317], [-10.768, 0.888, -0.317], [-6.153, 3.553, -0.317], [-7.692, 0.888, -0.317], [-3.077, 3.553, -0.317], [-4.615, 0.888, -0.317], [-12.307, 0.0, 0.314], [-9.23, 0.0, 0.314], [-10.768, 2.664, 0.314], [-6.153, 0.0, 0.314], [-7.692, 2.664, 0.314], [-3.077, 0.0, 0.314], [-4.615, 2.664, 0.314], [0.0, 0.0, 0.314], [-1.538, 2.664, 0.314], [-12.307, 0.0, 2.206], [-9.23, 0.0, 2.206], [-10.768, 2.664, 2.206], [-6.153, 0.0, 2.206], [-7.692, 2.664, 2.206], [-3.077, 0.0, 2.206], [-4.615, 2.664, 2.206], [0.0, 0.0, 2.206], [-1.538, 2.664, 2.206], [-1.538, 0.888, 2.831], [-12.307, -1.776, 2.831], [0.0, 3.553, 2.831], [-9.23, -1.776, 2.831], [-10.768, 0.888, 2.831], [-6.153, 3.553, 2.831], [-7.692, 0.888, 2.831], [-3.077, 3.553, 2.831], [-4.615, 0.888, 2.831], [-1.542, 0.886, 4.737], [-12.311, -1.778, 4.697], [-0.0, 3.557, 4.711], [-9.25, -1.802, 4.72], [-10.751, 0.871, 4.731], [-6.146, 3.564, 4.701], [-7.687, 0.883, 4.721], [-3.061, 3.563, 4.766], [-4.604, 0.906, 4.724], [0.001, 1.782, 5.315], [-10.788, -0.911, 5.35], [-12.296, 1.772, 5.296], [-7.708, -0.914, 5.299], [-9.213, 1.756, 5.375], [-4.615, 4.468, 5.354], [-6.148, 1.796, 5.325], [-1.51, 4.449, 5.4], [-3.065, 1.78, 5.384], [-7.733, -0.946, 7.136], [-12.271, 1.783, 7.137], [-13.828, -0.857, 7.168], [-6.138, 1.813, 7.193], [-4.642, -0.833, 7.246], [-10.81, -0.928, 7.254], [-3.061, 1.797, 7.312], [-9.178, 1.736, 7.323], [-1.455, 4.472, 7.358], [-6.29, 0.053, 7.789], [-12.343, 0.066, 7.835], [-4.634, 2.724, 7.841], [-9.245, -0.107, 7.853], [-10.76, 2.596, 7.845], [-13.673, -2.564, 7.849], [-7.614, 2.694, 7.914], [-1.475, 2.642, 7.916], [-3.066, -0.01, 7.949], [-7.094, 0.301, 9.45], [-4.657, 2.888, 9.652], [-13.146, -2.367, 9.721], [-9.13, 1.612, 9.785], [-11.336, -1.114, 9.802], [-1.022, 4.442, 9.88], [-7.562, 2.866, 9.909], [-3.08, 1.698, 10.006], [-11.855, 1.495, 10.237], [-0.418, 1.84, 10.327], [-6.115, -1.093, 10.367], [-8.727, -0.912, 10.368], [-5.993, 1.596, 10.497], [-3.516, 4.341, 10.517], [-10.292, 2.971, 12.126], [-13.051, -2.364, 12.349], [-10.247, 0.317, 12.342], [-1.958, 0.35, 12.241], [-1.932, 3.0, 12.429], [-7.489, 2.935, 12.45], [-13.005, 0.307, 12.292], [-4.701, 2.957, 12.459], [-7.481, 0.273, 12.422], [-4.728, 0.298, 12.591], [-8.893, -1.047, 14.369], [-6.114, 1.63, 14.461], [-0.553, 1.628, 14.352], [-11.631, 1.654, 14.32], [-3.308, 4.308, 14.431], [-11.631, -1.024, 14.309], [-8.891, 1.629, 14.354], [-3.308, 1.643, 14.426], [-0.546, 4.302, 14.349], [-6.114, -1.045, 14.461], [-10.265, 0.303, 16.268], [-7.509, 2.954, 16.329], [-1.918, 2.972, 16.298], [-13.007, -2.36, 16.272], [-4.705, 0.298, 16.351], [-10.261, 2.968, 16.488], [-7.5, 0.292, 16.511], [-1.924, 0.303, 16.51], [-13.007, 0.307, 16.469], [-4.708, 2.961, 16.531], [-8.88, -1.026, 18.408], [-6.106, 1.622, 18.42], [-0.542, 1.642, 18.391], [-11.633, 1.632, 18.391], [-3.316, 4.285, 18.412], [-11.63, -1.031, 18.601], [-8.878, 1.64, 18.615], [-3.315, 1.619, 18.612], [-0.545, 4.307, 18.598], [-6.108, -1.042, 18.615], [-10.251, 2.973, 20.549], [-7.492, 0.29, 20.518], [-1.922, 0.294, 20.525], [-13.01, 0.309, 20.504], [-4.718, 2.957, 20.515], [-13.001, -2.353, 20.531], [-10.249, 0.308, 20.528], [-4.708, 0.291, 20.506], [-1.941, 2.953, 20.509], [-7.498, 2.957, 20.552]]}}, {"contact_face": "(001)", "contact_strains_percent": [-1.7, -5.9], "area_angstrom2": 65.6, "formula": "C72Al47Si72Ti23", "electron_barrier_eV": 0.55, "hole_barrier_eV": 2.36, "interface_energy_J_per_m2": 1.64, "rough_electron_barrier_at_the_opposite_face_eV": 2.16, "k_mesh": [4, 4, 1], "largest_force_eV_per_angstrom": 0.047, "relaxation_settled": true, "thickest_mixed_layer_angstrom": 0.0, "contact_atoms": 70, "contact_atoms_over_3.6_angstrom_from_the_semiconductors": 54, "structure_from_the_learned_potential": {"lattice_angstrom": [[-6.153, 0.0, 0.0], [3.077, -10.658, 0.0], [0.228, 4.809, 39.254]], "species": ["Ti", "Ti", "Al", "Al", "Ti", "Ti", "Al", "Ti", "Ti", "Al", "Al", "Al", "Al", "Al", "Al", "Al", "Al", "C", "C", "C", "C", "C", "C", "C", "C", "Si", "Si", "Si", "Si", "Si", "Si", "Si", "Si", "C", "C", "C", "C", "C", "C", "C", "C", "Si", "Si", "Si", "Si", "Si", "Si", "Si", "Si", "C", "C", "C", "C", "C", "C", "C", "C", "Si", "Si", "Si", "Si", "Si", "Si", "Si", "Si", "C", "C", "C", "C", "C", "C", "C", "C", "Si", "Si", "Si", "Si", "Si", "Si", "Si", "Si", "C", "C", "C", "C", "C", "C", "C", "C", "Si", "Si", "Si", "Si", "Si", "Si", "Si", "Si", "C", "C", "C", "C", "C", "C", "C", "C", "Si", "Si", "Si", "Si", "Si", "Si", "Si", "Si", "C", "C", "C", "C", "C", "C", "C", "C", "Si", "Si", "Si", "Si", "Si", "Si", "Si", "Si", "C", "C", "C", "C", "C", "C", "C", "C", "Si", "Si", "Si", "Si", "Si", "Si", "Si", "Si", "C", "C", "C", "C", "C", "C", "C", "C", "Si", "Si", "Si", "Si", "Si", "Si", "Si", "Si", "Ti", "Ti", "Al", "Ti", "Ti", "Ti", "Al", "Al", "Al", "Al", "Al", "Al", "Al", "Al", "Al", "Al", "Al", "Ti", "Ti", "Ti", "Ti", "Ti", "Ti", "Al", "Al", "Al", "Al", "Al", "Al", "Al", "Al", "Al", "Al", "Al", "Al", "Ti", "Ti", "Ti", "Ti", "Ti", "Ti", "Al", "Al", "Al", "Al", "Al", "Al", "Al", "Al", "Al", "Al", "Al", "Al"], "cartesian_positions_angstrom": [[-2.63, -3.631, -14.538], [-5.084, -2.562, -14.531], [-1.271, -1.374, -14.406], [-0.298, -4.819, -14.397], [-4.138, -6.039, -14.424], [-3.579, -0.151, -14.415], [0.751, -8.421, -14.334], [-1.564, -7.17, -14.382], [-3.086, -9.678, -14.38], [-4.642, -4.265, -12.422], [-3.074, -1.938, -12.411], [0.342, -1.322, -12.349], [-1.939, -4.892, -12.35], [-3.306, -7.456, -12.331], [-1.368, -9.392, -12.326], [0.116, -6.812, -12.318], [1.375, -10.03, -12.314], [-4.627, -4.432, -10.408], [-1.567, -4.487, -10.408], [0.02, -1.737, -10.405], [-3.06, -1.791, -10.392], [-3.093, -7.135, -10.352], [-1.52, -9.738, -10.347], [0.015, -7.095, -10.339], [1.526, -9.78, -10.334], [-0.021, -3.547, -9.854], [-3.086, -3.564, -9.791], [-4.586, -0.872, -9.778], [-1.531, -0.896, -9.775], [1.544, -6.208, -9.769], [-1.547, -6.246, -9.764], [-3.08, -8.898, -9.75], [0.013, -8.867, -9.744], [-0.012, -3.551, -7.917], [-3.081, -3.558, -7.883], [-4.607, -0.886, -7.874], [-1.537, -0.896, -7.87], [1.54, -6.208, -7.866], [-1.544, -6.224, -7.863], [-3.079, -8.887, -7.85], [0.004, -8.876, -7.847], [-4.623, -2.669, -7.265], [-0.004, -5.323, -7.257], [-1.542, -2.671, -7.256], [-3.077, -5.328, -7.241], [-6.152, -0.007, -7.241], [0.006, -10.658, -7.239], [1.541, -7.987, -7.233], [-1.54, -7.997, -7.23], [-1.54, -7.994, -5.334], [-3.078, -5.327, -5.341], [-4.62, -2.667, -5.355], [1.539, -7.99, -5.335], [-0.002, -5.326, -5.35], [-1.54, -2.667, -5.35], [-3.076, -0.002, -5.339], [-0.0, -0.003, -5.341], [-3.077, -8.883, -4.721], [1.537, -6.214, -4.724], [-0.002, -3.552, -4.727], [0.0, -8.882, -4.721], [-1.538, -6.215, -4.724], [-3.079, -3.552, -4.727], [-4.615, -0.892, -4.726], [-1.538, -0.891, -4.724], [-3.077, -8.882, -2.831], [1.538, -6.217, -2.831], [0.0, -3.553, -2.831], [0.0, -8.882, -2.831], [-1.538, -6.217, -2.831], [-3.077, -3.553, -2.831], [-4.615, -0.888, -2.831], [-1.538, -0.888, -2.831], [1.538, -9.77, -2.204], [0.0, -7.105, -2.204], [-1.538, -4.441, -2.204], [-1.538, -9.77, -2.204], [-3.077, -7.105, -2.204], [-4.615, -4.441, -2.204], [0.0, -1.776, -2.204], [-3.077, -1.776, -2.204], [1.538, -9.77, -0.317], [0.0, -7.105, -0.317], [-1.538, -4.441, -0.317], [-1.538, -9.77, -0.317], [-3.077, -7.105, -0.317], [-4.615, -4.441, -0.317], [0.0, -1.776, -0.317], [-3.077, -1.776, -0.317], [-1.538, -7.993, 0.314], [-3.077, -5.329, 0.314], [-4.615, -2.664, 0.314], [1.538, -7.993, 0.314], [0.0, -5.329, 0.314], [-1.538, -2.664, 0.314], [-3.077, 0.0, 0.314], [0.0, 0.0, 0.314], [-1.538, -7.993, 2.206], [-3.077, -5.329, 2.206], [-4.615, -2.664, 2.206], [1.538, -7.993, 2.206], [0.0, -5.329, 2.206], [-1.538, -2.664, 2.206], [-3.077, 0.0, 2.206], [0.0, 0.0, 2.206], [1.538, -9.77, 2.831], [0.0, -7.105, 2.831], [-1.538, -4.441, 2.831], [-1.538, -9.77, 2.831], [-3.077, -7.105, 2.831], [-4.615, -4.441, 2.831], [0.0, -1.776, 2.831], [-3.077, -1.776, 2.831], [1.537, -9.767, 4.726], [0.001, -7.102, 4.734], [-1.538, -4.445, 4.726], [-1.538, -9.768, 4.72], [-3.076, -7.099, 4.729], [-4.615, -4.438, 4.727], [-0.001, -1.778, 4.725], [-3.076, -1.779, 4.72], [-3.075, -8.876, 5.34], [1.539, -6.211, 5.353], [-0.003, -3.556, 5.344], [-0.004, -8.881, 5.349], [-1.538, -6.217, 5.358], [-3.072, -3.556, 5.343], [-4.612, -0.887, 5.333], [-1.543, -0.889, 5.338], [-4.61, -0.886, 7.222], [-3.074, -8.872, 7.232], [-1.545, -0.888, 7.232], [-0.006, -3.558, 7.244], [-3.067, -3.557, 7.244], [-0.008, -8.882, 7.251], [1.539, -6.207, 7.261], [-1.536, -6.22, 7.274], [-6.153, 0.004, 7.822], [-4.614, -2.664, 7.828], [1.536, -7.995, 7.854], [-1.535, -2.656, 7.859], [-3.079, 0.001, 7.866], [-3.071, -5.325, 7.887], [-0.002, -5.327, 7.89], [-1.543, -7.999, 7.89], [-3.079, -10.651, 9.698], [-4.617, -2.668, 9.705], [1.531, -7.996, 9.744], [-3.076, 0.001, 9.78], [-1.531, -2.652, 9.781], [-1.549, -8.0, 9.819], [-3.067, -5.321, 9.82], [-0.008, -5.33, 9.825], [-4.639, -0.902, 10.339], [-1.51, -0.868, 10.362], [-3.077, -3.52, 10.379], [1.545, -6.225, 10.381], [0.006, -3.532, 10.379], [-3.106, -8.903, 10.391], [0.012, -8.874, 10.427], [-1.545, -6.234, 10.452], [-3.157, -0.072, 12.237], [0.022, -5.334, 12.353], [-4.606, -2.795, 12.407], [-1.488, -2.523, 12.426], [-3.028, -5.135, 12.418], [-1.665, -8.246, 12.436], [-6.105, -0.061, 12.52], [1.708, -7.568, 12.583], [1.491, -5.363, 14.601], [0.444, -1.851, 14.617], [-0.985, -4.232, 14.615], [-2.237, -6.574, 14.619], [2.516, -8.978, 14.634], [0.076, -7.757, 14.642], [-1.947, -0.663, 14.646], [-1.209, -10.107, 14.654], [-3.246, -2.988, 14.657], [-0.297, -5.921, 16.706], [0.731, -9.514, 16.716], [-1.344, -2.411, 16.689], [-2.876, -4.857, 16.693], [-1.823, -8.366, 16.691], [-3.9, -1.278, 16.716], [1.997, -7.175, 16.652], [-0.044, -0.067, 16.657], [0.98, -3.606, 16.676], [-2.224, -6.553, 18.733], [-1.198, -10.113, 18.734], [-3.256, -3.016, 18.737], [-0.946, -4.217, 18.737], [0.085, -7.765, 18.73], [-1.969, -0.681, 18.737], [1.493, -5.388, 18.728], [2.522, -8.943, 18.716], [0.464, -1.842, 18.729], [-0.289, -5.933, 20.77], [0.739, -9.501, 20.75], [-1.317, -2.403, 20.781], [-2.873, -4.828, 20.782], [-1.852, -8.385, 20.753], [-3.902, -1.298, 20.77], [2.007, -7.158, 20.756], [-0.045, -0.071, 20.754], [0.98, -3.616, 20.79], [-2.218, -6.557, 22.789], [-1.204, -10.125, 22.749], [-3.255, -3.007, 22.843], [-0.938, -4.224, 22.845], [0.092, -7.762, 22.751], [-1.973, -0.674, 22.785], [1.508, -5.389, 22.841], [2.522, -8.946, 22.78], [0.453, -1.84, 22.839]]}, "structure_relaxed_in_r2scan": {"lattice_angstrom": [[-6.153, 0.0, 0.0], [3.077, -10.658, 0.0], [0.24, 4.836, 39.338]], "species": ["Ti", "Ti", "Al", "Al", "Ti", "Ti", "Al", "Ti", "Ti", "Al", "Al", "Al", "Al", "Al", "Al", "Al", "Al", "C", "C", "C", "C", "C", "C", "C", "C", "Si", "Si", "Si", "Si", "Si", "Si", "Si", "Si", "C", "C", "C", "C", "C", "C", "C", "C", "Si", "Si", "Si", "Si", "Si", "Si", "Si", "Si", "C", "C", "C", "C", "C", "C", "C", "C", "Si", "Si", "Si", "Si", "Si", "Si", "Si", "Si", "C", "C", "C", "C", "C", "C", "C", "C", "Si", "Si", "Si", "Si", "Si", "Si", "Si", "Si", "C", "C", "C", "C", "C", "C", "C", "C", "Si", "Si", "Si", "Si", "Si", "Si", "Si", "Si", "C", "C", "C", "C", "C", "C", "C", "C", "Si", "Si", "Si", "Si", "Si", "Si", "Si", "Si", "C", "C", "C", "C", "C", "C", "C", "C", "Si", "Si", "Si", "Si", "Si", "Si", "Si", "Si", "C", "C", "C", "C", "C", "C", "C", "C", "Si", "Si", "Si", "Si", "Si", "Si", "Si", "Si", "C", "C", "C", "C", "C", "C", "C", "C", "Si", "Si", "Si", "Si", "Si", "Si", "Si", "Si", "Ti", "Ti", "Al", "Ti", "Ti", "Ti", "Al", "Al", "Al", "Al", "Al", "Al", "Al", "Al", "Al", "Al", "Al", "Ti", "Ti", "Ti", "Ti", "Ti", "Ti", "Al", "Al", "Al", "Al", "Al", "Al", "Al", "Al", "Al", "Al", "Al", "Al", "Ti", "Ti", "Ti", "Ti", "Ti", "Ti", "Al", "Al", "Al", "Al", "Al", "Al", "Al", "Al", "Al", "Al", "Al", "Al"], "cartesian_positions_angstrom": [[-2.643, -3.641, -14.54], [-5.08, -2.551, -14.535], [-1.272, -1.371, -14.4], [-0.297, -4.814, -14.4], [-4.152, -6.051, -14.44], [-3.572, -0.14, -14.436], [0.751, -8.422, -14.356], [-1.571, -7.176, -14.408], [-3.074, -9.653, -14.407], [-4.613, -4.265, -12.406], [-3.101, -1.929, -12.394], [0.306, -1.462, -12.315], [-1.907, -4.775, -12.319], [-3.238, -7.376, -12.314], [-1.42, -9.496, -12.305], [0.094, -6.816, -12.306], [1.41, -10.031, -12.306], [-4.618, -4.438, -10.407], [-1.549, -4.481, -10.39], [0.006, -1.745, -10.384], [-3.068, -1.79, -10.392], [-3.089, -7.132, -10.353], [-1.528, -9.747, -10.348], [0.016, -7.102, -10.352], [1.522, -9.778, -10.349], [-0.008, -3.551, -9.827], [-3.081, -3.56, -9.782], [-4.594, -0.874, -9.767], [-1.542, -0.893, -9.765], [1.545, -6.21, -9.765], [-1.542, -6.243, -9.758], [-3.084, -8.895, -9.748], [0.007, -8.872, -9.747], [-0.006, -3.549, -7.904], [-3.077, -3.556, -7.88], [-4.609, -0.885, -7.87], [-1.54, -0.892, -7.867], [1.542, -6.21, -7.866], [-1.54, -6.224, -7.862], [-3.08, -8.887, -7.853], [0.003, -8.876, -7.853], [-4.618, -2.666, -7.259], [-0.001, -5.323, -7.255], [-1.539, -2.666, -7.253], [-3.076, -5.326, -7.243], [-6.154, -0.003, -7.24], [0.004, -10.655, -7.239], [1.54, -7.987, -7.236], [-1.539, -7.995, -7.233], [-1.539, -7.991, -5.336], [-3.076, -5.326, -5.343], [-4.617, -2.664, -5.352], [1.539, -7.988, -5.338], [-0.0, -5.324, -5.349], [-1.538, -2.664, -5.348], [-3.076, 0.003, -5.34], [0.0, 0.001, -5.341], [-3.077, -8.88, -4.723], [1.538, -6.213, -4.725], [-0.001, -3.552, -4.728], [0.001, -8.879, -4.723], [-1.538, -6.214, -4.725], [-3.077, -3.552, -4.728], [-4.615, -0.889, -4.726], [-1.538, -0.889, -4.726], [-3.077, -8.882, -2.831], [1.538, -6.217, -2.831], [0.0, -3.553, -2.831], [0.0, -8.882, -2.831], [-1.538, -6.217, -2.831], [-3.077, -3.553, -2.831], [-4.615, -0.888, -2.831], [-1.538, -0.888, -2.831], [1.538, -9.77, -2.204], [0.0, -7.105, -2.204], [-1.538, -4.441, -2.204], [-1.538, -9.77, -2.204], [-3.077, -7.105, -2.204], [-4.615, -4.441, -2.204], [0.0, -1.776, -2.204], [-3.077, -1.776, -2.204], [1.538, -9.77, -0.317], [0.0, -7.105, -0.317], [-1.538, -4.441, -0.317], [-1.538, -9.77, -0.317], [-3.077, -7.105, -0.317], [-4.615, -4.441, -0.317], [0.0, -1.776, -0.317], [-3.077, -1.776, -0.317], [-1.538, -7.993, 0.314], [-3.077, -5.329, 0.314], [-4.615, -2.664, 0.314], [1.538, -7.993, 0.314], [0.0, -5.329, 0.314], [-1.538, -2.664, 0.314], [-3.077, 0.0, 0.314], [0.0, 0.0, 0.314], [-1.538, -7.993, 2.206], [-3.077, -5.329, 2.206], [-4.615, -2.664, 2.206], [1.538, -7.993, 2.206], [0.0, -5.329, 2.206], [-1.538, -2.664, 2.206], [-3.077, 0.0, 2.206], [0.0, 0.0, 2.206], [1.538, -9.77, 2.831], [0.0, -7.105, 2.831], [-1.538, -4.441, 2.831], [-1.538, -9.77, 2.831], [-3.077, -7.105, 2.831], [-4.615, -4.441, 2.831], [0.0, -1.776, 2.831], [-3.077, -1.776, 2.831], [1.534, -9.773, 4.726], [-0.002, -7.109, 4.736], [-1.541, -4.452, 4.727], [-1.541, -9.773, 4.719], [-3.078, -7.105, 4.73], [-4.618, -4.446, 4.729], [-0.005, -1.784, 4.726], [-3.08, -1.788, 4.719], [-3.077, -8.882, 5.338], [1.537, -6.217, 5.356], [-0.008, -3.563, 5.344], [-0.007, -8.888, 5.349], [-1.541, -6.223, 5.362], [-3.076, -3.563, 5.345], [-4.616, -0.893, 5.332], [-1.549, -0.895, 5.336], [-4.618, -0.898, 7.218], [-3.079, -8.884, 7.225], [-1.557, -0.899, 7.224], [-0.013, -3.57, 7.242], [-3.075, -3.567, 7.248], [-0.013, -8.894, 7.248], [1.536, -6.217, 7.263], [-1.542, -6.228, 7.279], [-6.167, -0.008, 7.815], [-4.625, -2.675, 7.832], [1.532, -8.008, 7.855], [-1.541, -2.665, 7.862], [-3.089, -0.011, 7.875], [-3.077, -5.333, 7.903], [-0.003, -5.338, 7.898], [-1.547, -8.011, 7.892], [-3.099, -10.67, 9.673], [-4.633, -2.683, 9.698], [1.535, -8.017, 9.732], [-3.092, -0.013, 9.789], [-1.532, -2.666, 9.775], [-1.552, -8.018, 9.813], [-3.071, -5.328, 9.835], [0.001, -5.351, 9.828], [-4.678, -0.923, 10.353], [-1.519, -0.886, 10.371], [-3.089, -3.51, 10.406], [1.546, -6.258, 10.4], [0.002, -3.557, 10.406], [-3.107, -8.934, 10.402], [0.013, -8.884, 10.441], [-1.542, -6.258, 10.464], [-3.232, -0.15, 12.22], [-0.024, -5.404, 12.384], [-4.631, -2.883, 12.45], [-1.493, -2.51, 12.433], [-2.999, -5.152, 12.384], [-1.654, -8.234, 12.419], [-6.116, -0.033, 12.572], [1.741, -7.555, 12.595], [1.528, -5.3, 14.582], [0.494, -1.786, 14.618], [-0.955, -4.183, 14.61], [-2.205, -6.536, 14.612], [2.538, -8.936, 14.649], [0.118, -7.725, 14.644], [-1.907, -0.602, 14.622], [-1.192, -10.06, 14.654], [-3.211, -2.924, 14.65], [-0.273, -5.881, 16.707], [0.751, -9.473, 16.734], [-1.326, -2.386, 16.69], [-2.853, -4.811, 16.709], [-1.8, -8.314, 16.692], [-3.874, -1.221, 16.734], [2.024, -7.133, 16.664], [-0.024, -0.025, 16.652], [1.001, -3.56, 16.67], [-2.201, -6.52, 18.76], [-1.174, -10.069, 18.755], [-3.229, -2.982, 18.756], [-0.931, -4.182, 18.761], [0.1, -7.725, 18.754], [-1.962, -0.647, 18.756], [1.51, -5.351, 18.748], [2.541, -8.906, 18.74], [0.48, -1.807, 18.747], [-0.27, -5.9, 20.81], [0.753, -9.47, 20.791], [-1.296, -2.372, 20.817], [-2.866, -4.796, 20.82], [-1.844, -8.348, 20.794], [-3.893, -1.267, 20.801], [2.019, -7.13, 20.792], [-0.032, -0.036, 20.794], [0.995, -3.583, 20.815], [-2.196, -6.524, 22.848], [-1.189, -10.095, 22.805], [-3.238, -2.977, 22.89], [-0.927, -4.191, 22.894], [0.099, -7.735, 22.809], [-1.97, -0.648, 22.842], [1.521, -5.365, 22.886], [2.531, -8.916, 22.844], [0.468, -1.804, 22.881]]}}], "notes_on_the_results": {"notes": ["the search could add or remove atoms at the chemical potentials given, as if from a reservoir, and the interface energy includes what that gained; had the two crystals been their only source, with pure elements left over, the same cells would give 1.94 J/m², or less if those elements reacted in turn"]}, "run_times": ["structure search with the learned potential PET-MAD, 3 runs (199 to 228 atoms): 821 to 978 s each on 16 vCPUs (AMD EPYC, Intel Xeon).", "r²SCAN relaxation in our DFT code, 2 runs (214 to 228 atoms): 284 to 619 s each on 16 vCPUs (AMD EPYC, Intel Xeon).", "r²SCAN single point in our DFT code (228 atoms): 898 s on 16 vCPUs (AMD EPYC).", "r²SCAN single point in our DFT code (214 atoms): 181 s on 16 vCPUs (Intel Xeon)."]}